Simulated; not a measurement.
{"fragment": "BH", "formula": "BH", "face": "Ni(111)", "about": "Part of a network of reactions for the thermal atomic layer deposition of Ni on itself. The slab was cut from the crystal at rev-vdW-DF2's lattice (a = 3.497 Å), and is 6.1 Å thick, with its lowest 50% of atoms held. It's a magnet in rev-vdW-DF2, with up to 0.7 μB on an atom, and the learned potentials that proposed its structures take no spin. In rev-vdW-DF2's tests of this slab with Cl, CO and an adatom, a finer k-mesh than the energies' moved an energy of adsorption by up to 0.01 eV (0.8%), a wider cell (where the site was the same) by 0.007 eV (0.4%), and more held layers by 0.01 eV (0.6%), where the percentages are of those energies' mean size. r²SCAN+rVV10 makes the clean slab a stronger magnet than rev-vdW-DF2 does (0.81 μB an atom against 0.65), and can stand apart on it: counted from CH₄ and H₂, it puts a C atom 0.48 eV higher, against at most 0.13 on the pure metals without spin.", "method": "Plane-wave PAW DFT. rev-vdW-DF2 made the structures and vibrations, from starts that learned potentials proposed, and r²SCAN+rVV10, optB88-vdW and RPBE are single points on those structures. optB88-vdW is close kin to rev-vdW-DF2, so their agreement shows little, and RPBE has no dispersion, so it binds large fragments too weakly. A star marks what is adsorbed. Each fragment is alone in its cell on a clean face, where a film that grows is crowded and rough. Energies are electronic, with no zero-point energy unless they say so. The slab is Ni64, with its lowest 32 atoms held, in a cell of 0.85 nm² by 22.5 Å, with a dipole correction. Its k-mesh is 2×2 shifted for structures and 3×3 shifted for energies, which are extrapolated from a Gaussian smearing of 0.2 eV. Each energy had a search for lower electronic states. rev-vdW-DF2's also tested for a magnet, and the other methods have spin only where it found one. Free molecules and solids were relaxed in rev-vdW-DF2 too, in cells and meshes of their own, and each method has one cutoff for them and the slab. Atoms count as bonded within 1.22 times the sum of their covalent radii plus 0.1 Å, and hollows of different stacking aren't told apart. Wavenumbers are with the slab held still, so by the reduced mass the stretch of a bond to one of its atoms is too low, by up to about half where that atom is much the lighter.", "search": "The learned potential PET-MAD relaxed 32 starts, which were made by docking it at random sites. It then tried 16 changes to the lowest. Another learned potential relaxed 48 more starts. DFT relaxed 2 of the proposed structures.", "known_errors": ["Against 9 binding energies of H, O and small molecules on Ru, Rh and Ir, derived from measurements, the mean absolute error was 0.33 eV (29% of the mean size) in rev-vdW-DF2, 0.49 (43%) in r²SCAN+rVV10, 0.33 (29%) in optB88-vdW and 0.29 (25%) in RPBE. In rev-vdW-DF2, all of them were too strong. RPBE's error is mostly that of NH₃ and two alkanes, which it binds too weakly or not at all. In rev-vdW-DF2, 7 differences between them of over 0.2 eV (0.61 on average) were 25% off, and 100% had the right sign. So rev-vdW-DF2 missed our pass mark (0.2 eV and 25%, with differences under 50% off and 85% right in sign). Trends between faces are barely tested. No measured case had a halogen, a precursor or a large ligand, or was on Mo or a compound.", "A random 75 early fragments were searched again, about three times as hard and from another seed. In rev-vdW-DF2 that found a state over 0.1 eV lower (3% of a mean formation energy) in 6 of them, by at most 0.8 eV. The larger ones among them had had about 50 to 65 starts on PET-MAD, where later ones have 112."], "formation_energy_eV": {"reaction": "BH3(g) → BH* + H2(g)", "rev-vdW-DF2": -1.49, "r²SCAN+rVV10": -1.39, "optB88-vdW": -1.39, "RPBE": -1.13, "range": "0.36 eV, 27% of their mean size (0.10 eV without RPBE)", "signs": "agree"}, "in_rev-vdW-DF2": {"bonded": "B to 3 Ni", "bonds_to_the_slab_Å": {"B1–Ni(s)": [1.96, 1.96, 1.96]}, "own_bonds_Å": {"B1–H2": 1.2}, "bader_charge_e": 0.07, "bader_charges_e": {"B1": 0.63, "H2": -0.55}, "work_function_eV": {"clean": 5.33, "with_it": 5.38}, "d_band_centre_of_the_bonded_atoms_when_clean_eV": -1.46, "moment_of_the_cell_μB": {"clean": 41.45, "with_it": 40.07}, "largest_move_of_a_slab_atom_Å": 0.05, "wavenumbers_cm-1": "288 294 538 543 545 2537", "structure_Å": "B1 0.00 0.00 1.36; H2 0.00 0.00 2.57; Ni(s) 1.25 -0.72 0.04; Ni(s) 0.00 1.44 0.04; Ni(s) -1.25 -0.72 0.04"}, "run_times": ["a search for a fragment's poses with the learned potential PET-MAD (66 atoms): 139 s on 16 vCPUs (Intel Xeon).", "relaxations with a learned potential, and not DFT (66 atoms): 5 s on one shared H100.", "rev-vdW-DF2 relaxation of a slab, 3 runs (64 to 66 atoms): 78 to 106 s each on 16 vCPUs (AMD EPYC, Intel Xeon).", "rev-vdW-DF2 single point on a slab, with a search for lower electronic states, 3 runs (64 to 66 atoms): 145 to 263 s each on 16 vCPUs (AMD EPYC, Intel Xeon).", "r²SCAN+rVV10 single point on a slab, with a search for lower electronic states, 2 runs (64 to 66 atoms): 550 to 704 s each on 16 vCPUs (Intel Xeon).", "optB88-vdW single point on a slab, with a search for lower electronic states, 2 runs (64 to 66 atoms): 158 to 246 s each on 16 vCPUs (AMD EPYC).", "RPBE single point on a slab, with a search for lower electronic states, 2 runs (64 to 66 atoms): 102 to 316 s each on 16 vCPUs (AMD EPYC, Intel Xeon).", "rev-vdW-DF2 force constants of an adsorbate by finite differences in the DFT code (66 atoms): 627 s on 16 vCPUs (Intel Xeon)."]}